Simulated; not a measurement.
{"material": "amorphous La₅₉Al₃₁Hf₁₀ oxide", "family": "amorphous high-κ oxides", "design": {"base": "La", "second": "Hf", "second_percent": 10, "third": "Al", "third_percent": 31, "fourth": null, "fourth_percent": 0, "nitrogen": 0}, "nominal_atomic_percent": {"Al": 12.16, "Hf": 3.92, "La": 23.14, "O": 60.78}, "method": "One cell of this glass, which learned potentials quenched from the melt and DFT then relaxed. One cell's values scatter about the glass's. Springs kept the hot anions from pairing. So fast a quench leaves more disorder than a real glass has, and the composition may really crystallise or unmix. VASP then calculated the cells in r²SCAN+rVV10 at one k-point, without spin. A learned potential proposes how the ions follow a strain or a field, and directions in which it slides are pinned. That can leave one cell's modulus a fifth too high. The moduli are Voigt's averages, an upper bound. Neighbours are counted within 1.32 times the cation's usual distance to its three nearest anions, and their means are over the cations. The mean bond length averages each kind of bond's median. The formation energy is from the elements' crystals and molecules, with no correction. The electrons' responses are plain r²SCAN's. The spectrum is of independent electrons on a finer mesh, with the empty bands raised by HSE06's shift. Tauc's line is fitted where α is 30,000 to 200,000 per cm, and no gap is given where it ends well below the cells' lowest transitions. The index is at 633 nm, from ε∞ in a finite field, with that spectrum's dispersion.", "check_against_measurements": {"summary": "Against measurements on dense films and bulk glasses of oxides and oxynitrides, this method's mean error, and its root-mean-square error in a change, were: density 1% low and 5% (45 cases); Young's modulus 18% low and 21% (29 cases); index 1% high and 3% (34 cases); dielectric constant κ 3% low and 37% (76 cases); Tauc gap 13% low and 23% (31 cases, and 1 with no value). Over amorphous materials of all sorts, they were 1% high and 2% for 50 bond lengths, and 1% high and 13% for 53 coordination numbers. No formation energy or thermal conductivity was compared.", "properties": {"density": {"bar": "met", "least_change_taken_as_resolved": "12%"}, "Young's modulus": {"bar": "missed, with an error in a change of 21% (23% among films), against a bar of 11% and 64% for predicting no change", "least_change_taken_as_resolved": "26%"}, "refractive index": {"bar": "missed, with an error in a change of 4.1% among films, against a bar of 3.5% and 19% for predicting no change", "least_change_taken_as_resolved": "7%"}, "dielectric constant κ": {"bar": "missed, with an error in a change of 37% (45% among films), against a bar of 15% and 90% for predicting no change", "least_change_taken_as_resolved": "57%"}, "Tauc gap": {"bar": "missed, with an error in a change of 23%, against a bar of 9% and 39% for predicting no change", "least_change_taken_as_resolved": "26%"}, "mean bond length": {"bar": "missed, with an error in a change of 2.7% among films, against a bar of 2% and 22% for predicting no change", "least_change_taken_as_resolved": "4%"}, "mean coordination number": {"bar": "missed, with an error in a change of 13% (15% among films), against a bar of 10% and 69% for predicting no change", "least_change_taken_as_resolved": "17%"}}}, "known_limit": "In the comparison with measurements, five of nine films with much La or Zr had a calculated κ of 1.6 to 1.8 times the measured one, though two of LaLuO₃ had a third too little. So a rise in κ that comes from adding either may not be real.", "atoms_in_the_cell": {"Al": 13, "Hf": 4, "La": 23, "O": 62}, "density_g_per_cm3": 5.712, "youngs_modulus_gpa": 101.663, "mean_coordination": 5.925, "mean_bond_length_angstrom": 2.304, "formation_energy_ev_per_atom": -3.595, "bulk_modulus_gpa": 95.499, "shear_modulus_gpa": 38.434, "failures": [], "structure_from_the_learned_potential": {"cubic_cell_side_angstrom": 11.507, "positions_angstrom": {"Al": [[5.29, 5.118, 2.516], [3.766, 5.852, 5.244], [6.212, 11.06, 5.558], [10.378, 6.591, 2.642], [7.945, 3.069, 7.044], [8.18, 8.941, 3.011], [5.375, 8.904, 9.321], [2.175, 2.123, 2.442], [5.034, 5.036, 10.551], [2.709, 3.753, 11.199], [10.722, 1.284, 6.776], [2.778, 11.292, 0.313], [7.834, 0.621, 3.168]], "Hf": [[7.125, 8.444, 6.362], [0.466, 6.392, 6.018], [8.064, 3.291, 9.798], [1.388, 8.771, 3.268]], "La": [[11.092, 0.282, 2.672], [3.094, 7.685, 11.137], [11.289, 1.471, 10.163], [4.97, 2.518, 5.25], [7.792, 5.604, 4.568], [9.466, 6.527, 8.083], [10.077, 9.651, 5.66], [9.406, 3.196, 1.383], [2.19, 0.277, 5.337], [1.754, 5.296, 2.421], [10.572, 8.719, 0.113], [5.778, 5.481, 7.695], [0.765, 9.712, 8.743], [3.704, 8.846, 6.561], [0.097, 5.48, 10.454], [7.344, 6.747, 0.359], [8.407, 11.005, 8.675], [10.711, 3.451, 4.706], [5.889, 10.475, 0.388], [4.803, 8.205, 3.241], [1.943, 3.705, 7.634], [3.935, 0.413, 8.698], [5.426, 2.386, 1.05]], "O": [[9.941, 3.817, 10.659], [1.407, 3.323, 10.138], [3.192, 1.874, 3.852], [0.029, 1.263, 5.187], [3.136, 1.886, 7.038], [9.316, 6.972, 10.543], [0.865, 7.913, 10.35], [6.708, 5.147, 9.977], [11.456, 8.206, 6.854], [6.82, 2.478, 8.291], [8.221, 8.164, 4.604], [1.155, 4.565, 5.347], [5.113, 5.381, 0.773], [8.975, 1.499, 9.623], [10.34, 10.334, 10.02], [10.523, 11.162, 7.371], [4.84, 0.035, 6.486], [2.629, 7.531, 2.201], [10.096, 5.681, 5.731], [5.197, 6.886, 5.443], [3.639, 9.152, 9.145], [0.425, 10.175, 4.408], [5.83, 8.168, 10.859], [4.289, 0.657, 11.336], [6.915, 0.646, 1.661], [8.718, 8.683, 7.619], [2.211, 5.422, 0.082], [9.248, 2.146, 6.372], [6.503, 6.362, 2.736], [0.44, 9.603, 1.77], [11.332, 6.204, 1.238], [5.843, 3.579, 3.066], [4.276, 3.464, 10.457], [4.174, 6.11, 9.482], [5.738, 8.139, 7.809], [4.012, 4.537, 6.356], [3.646, 9.785, 0.79], [9.6, 5.063, 3.053], [7.408, 3.216, 0.211], [0.13, 7.176, 3.82], [6.723, 8.991, 2.05], [7.656, 10.537, 6.391], [6.909, 3.866, 5.877], [1.851, 11.355, 10.283], [7.587, 6.496, 6.713], [0.204, 2.204, 7.853], [8.826, 10.575, 3.264], [2.461, 6.99, 5.627], [6.099, 10.522, 9.462], [1.914, 0.587, 1.646], [10.486, 1.289, 0.772], [0.606, 2.918, 2.758], [2.982, 3.238, 1.362], [6.593, 0.781, 4.407], [3.031, 9.527, 4.244], [9.153, 1.805, 3.257], [3.883, 5.5, 3.518], [5.723, 9.422, 5.091], [2.3, 10.593, 7.275], [8.635, 4.328, 8.114], [0.421, 5.683, 7.947], [9.222, 7.821, 2.092]]}}, "structure_relaxed_by_dft": {"cubic_cell_side_angstrom": 11.515, "positions_angstrom": {"Al": [[5.29, 5.128, 2.526], [3.775, 5.865, 5.261], [6.209, 11.065, 5.553], [10.381, 6.584, 2.635], [7.948, 3.07, 7.053], [8.188, 8.939, 3.006], [5.403, 8.904, 9.338], [2.173, 2.133, 2.454], [5.037, 5.048, 10.564], [2.721, 3.746, 11.208], [10.73, 1.29, 6.776], [2.759, 11.301, 0.333], [7.835, 0.625, 3.166]], "Hf": [[7.124, 8.448, 6.358], [0.463, 6.393, 6.02], [8.09, 3.302, 9.806], [1.382, 8.779, 3.273]], "La": [[11.09, 0.28, 2.674], [3.093, 7.698, 11.122], [11.304, 1.465, 10.154], [4.977, 2.522, 5.251], [7.801, 5.609, 4.575], [9.48, 6.547, 8.085], [10.068, 9.676, 5.657], [9.452, 3.208, 1.383], [2.194, 0.267, 5.343], [1.767, 5.309, 2.412], [10.593, 8.701, 0.111], [5.808, 5.464, 7.709], [0.736, 9.711, 8.72], [3.72, 8.841, 6.572], [0.114, 5.467, 10.443], [7.358, 6.712, 0.353], [8.415, 10.995, 8.681], [10.73, 3.45, 4.71], [5.865, 10.478, 0.409], [4.794, 8.214, 3.23], [1.959, 3.716, 7.636], [3.919, 0.383, 8.701], [5.444, 2.41, 1.047]], "O": [[9.952, 3.825, 10.645], [1.424, 3.315, 10.139], [3.182, 1.881, 3.869], [0.017, 1.244, 5.183], [3.145, 1.887, 7.058], [9.305, 6.974, 10.545], [0.859, 7.913, 10.336], [6.71, 5.16, 9.982], [11.453, 8.214, 6.847], [6.815, 2.505, 8.303], [8.239, 8.168, 4.603], [1.163, 4.572, 5.356], [5.107, 5.388, 0.782], [8.988, 1.504, 9.598], [10.31, 10.312, 10.04], [10.548, 11.175, 7.387], [4.832, 0.01, 6.487], [2.623, 7.54, 2.194], [10.104, 5.685, 5.733], [5.197, 6.907, 5.47], [3.67, 9.186, 9.156], [0.42, 10.183, 4.403], [5.823, 8.154, 10.88], [4.268, 0.667, 11.38], [6.918, 0.647, 1.652], [8.733, 8.694, 7.609], [2.221, 5.419, 0.07], [9.257, 2.157, 6.373], [6.509, 6.365, 2.749], [0.423, 9.607, 1.773], [11.324, 6.156, 1.229], [5.816, 3.576, 3.072], [4.294, 3.468, 10.476], [4.177, 6.11, 9.48], [5.758, 8.148, 7.823], [4.024, 4.543, 6.371], [3.628, 9.787, 0.807], [9.596, 5.063, 3.062], [7.434, 3.273, 0.219], [0.14, 7.164, 3.803], [6.722, 9.005, 2.06], [7.654, 10.546, 6.391], [6.915, 3.866, 5.876], [1.829, 11.351, 10.306], [7.595, 6.509, 6.714], [0.205, 2.228, 7.835], [8.825, 10.581, 3.266], [2.465, 6.988, 5.658], [6.139, 10.517, 9.49], [1.904, 0.585, 1.68], [10.532, 1.313, 0.765], [0.608, 2.951, 2.764], [2.983, 3.241, 1.368], [6.585, 0.785, 4.404], [3.025, 9.522, 4.258], [9.154, 1.81, 3.241], [3.89, 5.523, 3.532], [5.73, 9.426, 5.085], [2.297, 10.597, 7.282], [8.623, 4.348, 8.114], [0.429, 5.697, 7.953], [9.231, 7.822, 2.08]]}}, "run_times": ["melt and quench on the learned potential PET-MAD-S 1.6, 6 runs (97 to 102 atoms): 4,684 to 8,498 s each on 4 vCPUs (AMD EPYC, Intel Xeon).", "r²SCAN+rVV10 relaxation in VASP, 6 runs (97 to 102 atoms): 377 to 612 s each on 16 vCPUs (AMD EPYC, Intel Xeon).", "r²SCAN response to a field in VASP, 4 runs (97 to 102 atoms): 1,738 to 3,495 s each on 16 vCPUs (AMD EPYC, Intel Xeon).", "r²SCAN+rVV10 force constants in VASP, 4 runs (97 to 102 atoms): 718 to 1,553 s each on 16 vCPUs (AMD EPYC, Intel Xeon).", "r²SCAN+rVV10 elastic constants in VASP, 6 runs (97 to 102 atoms): 1,511 to 2,624 s each on 16 vCPUs (AMD EPYC, Intel Xeon).", "HSE06 levels in VASP, 4 runs (97 to 102 atoms): 308 to 619 s each on 16 vCPUs (AMD EPYC, Intel Xeon).", "r²SCAN optical spectrum in VASP, 4 runs (97 to 102 atoms): 897 to 1,703 s each on 16 vCPUs (AMD EPYC, Intel Xeon).", "r²SCAN response to a field in VASP (again, by damped steps, as the Born charges had missed their sum rule) (102 atoms): 2,499 s on 16 vCPUs (Intel Xeon)."]}